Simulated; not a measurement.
{"formula": "Ca2Fe3O8", "space_group": "P-1", "property": "quasiparticle band gap", "method": {"name": "G₀W₀ from r²SCAN, without phonons or spin–orbit coupling, but for the values that name the coupling", "program": "VASP 6.6.1", "known_error": "In our tests on 16 magnetic insulators of 3d metals, G₀W₀ from r²SCAN missed the measured gap, mostly an optical one, by 0.35 eV on average and by 1.1 at worst, and was usually too narrow."}, "notes": ["The d orbitals of Fe are filled as in the ground state, but neither r²SCAN nor G₀W₀ has a U.", "Whether the gap is direct is judged in the zone of the magnetic cell, which is twice as large as the crystal's primitive cell and folds its bands.", "VASP gives the quasiparticle levels, in the ground state's magnetic order, and our own scripts extrapolate them in k-points and basis and interpolate them between k-points.", "The remaining notes are on the crystal's structure and ground state.", "r²SCAN+U can choose the wrong magnetic order, or give one to a crystal that really has none."], "structure": {"cell": {"a": 4.946, "b": 6.237, "c": 6.28, "alpha": 118.71, "beta": 107.32, "gamma": 93.69}, "sites": [["Ca", "2i", 0.1603, 0.7292, 0.4462], ["Fe", "1a", 0, 0, 0], ["Fe", "2i", 0.4898, 0.288, 0.0242], ["O", "2i", 0.0971, 0.1014, 0.7905], ["O", "2i", 0.1312, 0.6707, 0.7983], ["O", "2i", 0.3872, 0.1674, 0.2171], ["O", "2i", 0.4591, 0.6433, 0.211]], "relaxed_in": "r²SCAN+U (U = 2.5 eV on Fe)", "starting_structure": "a calculated one from the Materials Project"}, "values": {"band_gap_eV": 2.01, "gap_type": "indirect, but nearly direct", "least_direct_gap_eV": 2.12, "numerical_error_eV": 0.21, "band_gap_with_spin_orbit_eV": 2.0, "band_gap_in_r²SCAN_eV": 1.03, "quasiparticle_weight_at_valence_top": 0.67, "quasiparticle_weight_at_conduction_bottom": 0.66}, "ground_state": {"method": "r²SCAN+U", "program": "our DFT code", "energy_above_hull_meV_per_atom": 40, "band_gap_eV": 1.0, "magnetic_order": "antiferromagnetic"}, "notes_on_the_results": {"notes": ["By their charge within the atoms' spheres, the states at the top are 50% O p and 34% Fe d, and those at the bottom 45% Fe d and 37% O p. In these runs r²SCAN's own gap is 1.03 eV. The electrons' permittivity ε∞, in the RPA on r²SCAN's orbitals, is 5.6 on the finest mesh. The quasiparticles' weights Z are 0.67 at the top and 0.66 at the bottom.", "Convergence: meshes of 8 and 12 k-points, with the screening and the empty bands cut off at 100 eV, put the two edge states 2.02 eV apart. Extrapolating the mesh changes that by +0.03 eV, and extrapolating the basis by −0.04 eV. These steps are numerical, and only their sum is G₀W₀'s gap. The basis's effect was found on a coarse mesh, in the chemical cell with parallel spins, with cutoffs of up to 360 eV, and carried to these states by a fit on their orbitals. The gap's numerical error is about ±0.21 eV, mostly from the basis.", "With spin–orbit coupling and the spins along c, the gap is 2.00 eV. The shifts are those of like states in PBEsol+U, at the edges' k-points and others near them in energy. They are found in a fixed potential, so any reordering of the d orbitals is left out. Self-consistent r²SCAN+U was tried first, but didn't finish, or didn't reach this state or find its like levels."]}, "run_times": {"this_property": ["Our DFT code, r²SCAN+U single point with band energies (26 atoms, 140 k-points, bands at 5 k-points, spin-polarised): 46 s on 16 vCPUs (Intel Xeon)."]}}